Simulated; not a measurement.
{"material": "amorphous Zr₆₉Ba₁₆Nb₁₅ oxide", "family": "optical oxide films and glasses", "design": {"base": "Zr", "second": "Nb", "second_percent": 15, "third": "Ba", "third_percent": 16, "fourth": null, "fourth_percent": 0}, "nominal_atomic_percent": {"Ba": 5.49, "Nb": 5.15, "O": 65.69, "Zr": 23.67}, "method": "One cell of this glass, which learned potentials quenched from the melt and DFT then relaxed. One cell's values scatter about the glass's. Springs kept the hot anions from pairing. So fast a quench leaves more disorder than a real glass has, and the composition may really crystallise or unmix. VASP then calculated the cells in r²SCAN+rVV10 at one k-point, without spin. A cell counts as relaxed if no force is over 0.15 eV/Å. A learned potential proposes how the ions follow a strain or a field, and directions in which it slides are pinned. That can leave one cell's modulus a fifth too high. The moduli are Voigt's averages, an upper bound. Neighbours are counted within 1.32 times the cation's usual distance to its three nearest anions, and their means are over the cations. The mean bond length averages each kind of bond's median. The formation energy is from the elements' crystals and molecules, whose runs had their own cutoff and k-meshes, with no correction. The electrons' responses are plain r²SCAN's. The spectrum is of independent electrons on a finer mesh, with the empty bands raised by HSE06's shift. Tauc's line is fitted where α is 30,000 to 200,000 per cm, and no gap is given where it ends well below the cells' lowest transitions. The index is at 633 nm, from ε∞ in a finite field, with that spectrum's dispersion.", "check_against_measurements": {"summary": "Against measurements on dense films and bulk glasses of oxides and oxynitrides, this method's mean error, and its root-mean-square error in a change, were: density 1% low and 5% (45 cases); Young's modulus 18% low and 21% (29 cases); index 1% high and 3% (34 cases); dielectric constant κ 3% low and 37% (76 cases); Tauc gap 13% low and 23% (31 cases, and 1 with no value). Over amorphous materials of all sorts, they were 1% high and 2% for 50 bond lengths, and 1% high and 13% for 53 coordination numbers. No formation energy or thermal conductivity was compared.", "properties": {"density": {"bar": "met", "least_change_taken_as_resolved": "12%"}, "Young's modulus": {"bar": "missed, with an error in a change of 21% (23% among films), against a bar of 11% and 64% for predicting no change", "least_change_taken_as_resolved": "26%"}, "refractive index": {"bar": "missed, with an error in a change of 4.1% among films, against a bar of 3.5% and 19% for predicting no change", "least_change_taken_as_resolved": "7%"}, "dielectric constant κ": {"bar": "missed, with an error in a change of 37% (45% among films), against a bar of 15% and 90% for predicting no change", "least_change_taken_as_resolved": "57%"}, "Tauc gap": {"bar": "missed, with an error in a change of 23%, against a bar of 9% and 39% for predicting no change", "least_change_taken_as_resolved": "26%"}, "mean bond length": {"bar": "missed, with an error in a change of 2.7% among films, against a bar of 2% and 22% for predicting no change", "least_change_taken_as_resolved": "4%"}, "mean coordination number": {"bar": "missed, with an error in a change of 13% (15% among films), against a bar of 10% and 69% for predicting no change", "least_change_taken_as_resolved": "17%"}}}, "known_limit": "In the comparison with measurements, five of nine films with much La or Zr had a calculated κ of 1.6 to 1.8 times the measured one, though two of LaLuO₃ had a third too little. So a rise in κ that comes from adding either may not be real.", "atoms_in_the_cell": {"Ba": 6, "Nb": 4, "O": 64, "Zr": 24}, "density_g_per_cm3": 5.351, "youngs_modulus_gpa": 101.565, "mean_coordination": 6.471, "mean_bond_length_angstrom": 2.249, "formation_energy_ev_per_atom": -3.524, "static_dielectric_constant": 20.923, "refractive_index": 2.1, "tauc_gap_ev": 4.734, "bulk_modulus_gpa": 86.951, "shear_modulus_gpa": 38.904, "electronic_dielectric_constant": 4.258, "hse06_gap_between_levels_at_gamma_ev": 4.642, "failures": [], "structure_from_the_learned_potential": {"cubic_cell_side_angstrom": 11.099, "positions_angstrom": {"Ba": [[3.752, 7.661, 7.456], [7.63, 1.134, 0.421], [8.516, 9.329, 4.73], [3.64, 1.793, 1.298], [5.04, 9.153, 2.713], [2.784, 2.204, 8.983]], "Nb": [[5.747, 9.611, 9.937], [6.365, 3.435, 9.223], [5.901, 6.404, 4.912], [1.722, 7.377, 2.205]], "O": [[2.569, 3.819, 11.031], [1.79, 11.041, 10.537], [4.764, 3.871, 8.101], [6.724, 1.676, 8.326], [6.909, 11.004, 2.741], [8.585, 2.07, 3.928], [10.297, 4.446, 2.28], [2.22, 10.597, 5.561], [0.64, 0.719, 2.012], [0.536, 2.528, 10.262], [6.565, 4.935, 6.317], [7.804, 5.431, 1.247], [5.252, 9.906, 8.016], [5.239, 11.039, 10.902], [9.611, 1.301, 9.641], [6.331, 2.7, 2.136], [6.323, 8.437, 0.247], [10.68, 4.961, 10.114], [9.904, 10.109, 11.061], [1.06, 8.795, 1.076], [4.306, 5.177, 5.117], [0.352, 1.174, 4.616], [9.04, 7.532, 11.02], [0.969, 1.15, 7.446], [0.531, 4.038, 7.789], [5.442, 2.858, 10.627], [11.096, 9.206, 5.442], [8.411, 7.821, 2.57], [7.659, 10.322, 9.431], [10.034, 2.265, 1.119], [5.875, 6.528, 3.066], [5.408, 5.643, 0.283], [0.292, 8.087, 9.642], [4.516, 2.602, 4.102], [7.312, 7.296, 5.904], [1.796, 6.021, 3.872], [7.651, 10.993, 6.405], [10.012, 10.096, 7.917], [7.6, 4.772, 3.943], [4.876, 7.878, 5.134], [1.243, 6.785, 6.834], [5.227, 0.108, 4.922], [8.146, 3.401, 9.894], [10.369, 3.659, 4.89], [2.983, 0.118, 3.141], [9.537, 2.164, 7.059], [2.404, 6.401, 9.555], [3.403, 7.405, 1.375], [9.796, 6.489, 4.88], [1.836, 8.548, 3.727], [4.007, 8.68, 9.986], [2.076, 9.445, 8.214], [6.761, 5.43, 9.114], [9.718, 7.071, 8.07], [3.982, 4.555, 2.148], [8.905, 4.528, 7.395], [2.362, 3.042, 5.426], [10.86, 7.129, 2.552], [10.231, 9.971, 2.957], [7.403, 7.809, 8.957], [6.672, 2.413, 5.732], [1.471, 5.771, 1.099], [1.457, 3.224, 2.589], [4.188, 1.624, 6.79]], "Zr": [[10.003, 3.278, 9.005], [8.669, 0.524, 8.038], [6.586, 1.511, 3.752], [7.153, 6.664, 10.804], [0.487, 7.242, 5.059], [0.467, 2.702, 6.232], [0.502, 6.24, 8.689], [3.354, 1.029, 4.908], [10.523, 2.381, 3.102], [0.832, 10.308, 7.008], [11.077, 0.721, 0.087], [6.099, 4.703, 2.048], [8.392, 3.611, 5.582], [2.023, 9.074, 10.224], [0.492, 4.005, 0.665], [0.992, 10.527, 3.627], [4.971, 3.531, 6.135], [9.917, 8.655, 1.508], [9.111, 5.916, 2.979], [3.349, 5.62, 0.142], [7.894, 6.279, 7.565], [2.772, 4.281, 3.726], [5.788, 0.337, 6.898], [9.291, 8.717, 9.38]]}}, "structure_relaxed_by_dft": {"cubic_cell_side_angstrom": 11.101, "positions_angstrom": {"Ba": [[3.768, 7.65, 7.478], [7.647, 1.147, 0.416], [8.528, 9.33, 4.74], [3.661, 1.796, 1.302], [5.05, 9.148, 2.697], [2.804, 2.16, 9.0]], "Nb": [[5.756, 9.619, 9.935], [6.372, 3.441, 9.216], [5.887, 6.408, 4.91], [1.72, 7.37, 2.21]], "O": [[2.569, 3.816, 11.039], [1.801, 11.03, 10.551], [4.763, 3.864, 8.104], [6.724, 1.668, 8.336], [6.918, 11.009, 2.733], [8.595, 2.057, 3.934], [10.296, 4.439, 2.294], [2.228, 10.583, 5.556], [0.624, 0.718, 2.013], [0.546, 2.519, 10.258], [6.542, 4.955, 6.323], [7.808, 5.439, 1.254], [5.274, 9.918, 8.01], [5.255, 11.051, 10.903], [9.616, 1.302, 9.639], [6.336, 2.696, 2.142], [6.335, 8.448, 0.243], [10.683, 4.956, 10.12], [9.909, 10.11, 11.061], [1.046, 8.787, 1.08], [4.294, 5.176, 5.101], [0.378, 1.176, 4.624], [9.045, 7.541, 11.029], [0.974, 1.146, 7.458], [0.526, 4.049, 7.785], [5.451, 2.887, 10.635], [11.093, 9.202, 5.436], [8.407, 7.825, 2.582], [7.678, 10.318, 9.431], [10.05, 2.287, 1.104], [5.877, 6.536, 3.06], [5.407, 5.665, 0.284], [0.288, 8.085, 9.645], [4.498, 2.613, 4.091], [7.296, 7.319, 5.906], [1.793, 6.014, 3.875], [7.661, 11.017, 6.388], [10.017, 10.096, 7.911], [7.581, 4.771, 3.945], [4.858, 7.88, 5.129], [1.249, 6.794, 6.834], [5.221, 0.119, 4.908], [8.149, 3.406, 9.898], [10.368, 3.658, 4.897], [2.972, 0.122, 3.13], [9.548, 2.158, 7.056], [2.399, 6.432, 9.574], [3.393, 7.429, 1.36], [9.778, 6.47, 4.905], [1.834, 8.542, 3.731], [4.023, 8.694, 9.982], [2.073, 9.435, 8.221], [6.764, 5.431, 9.109], [9.723, 7.055, 8.079], [3.987, 4.563, 2.141], [8.877, 4.512, 7.407], [2.366, 3.057, 5.44], [10.853, 7.131, 2.579], [10.224, 9.982, 2.956], [7.404, 7.817, 8.956], [6.66, 2.42, 5.738], [1.465, 5.773, 1.105], [1.46, 3.219, 2.592], [4.18, 1.623, 6.787]], "Zr": [[10.006, 3.275, 9.011], [8.673, 0.518, 8.036], [6.594, 1.51, 3.751], [7.158, 6.665, 10.807], [0.479, 7.232, 5.054], [0.466, 2.698, 6.235], [0.498, 6.235, 8.682], [3.345, 1.025, 4.903], [10.529, 2.38, 3.099], [0.836, 10.303, 7.004], [11.086, 0.717, 0.081], [6.103, 4.705, 2.052], [8.397, 3.61, 5.585], [2.025, 9.054, 10.233], [0.49, 4.001, 0.661], [0.995, 10.521, 3.625], [4.957, 3.537, 6.134], [9.916, 8.66, 1.514], [9.114, 5.918, 2.987], [3.35, 5.621, 0.147], [7.89, 6.293, 7.556], [2.774, 4.271, 3.724], [5.793, 0.347, 6.882], [9.304, 8.723, 9.385]]}}, "run_times": ["melt and quench on the learned potential PET-MAD-S 1.6 (with VASP's single points, to correct its pressure), 6 runs (98 to 103 atoms): 6,370 to 7,960 s each on 4 vCPUs (AMD EPYC).", "r²SCAN+rVV10 relaxation in VASP, 6 runs (98 to 103 atoms): 402 to 1,236 s each on 16 vCPUs (AMD EPYC, Intel Xeon).", "r²SCAN response to a field in VASP, 4 runs (98 to 103 atoms): 1,651 to 3,218 s each on 16 vCPUs (AMD EPYC, Intel Xeon).", "r²SCAN+rVV10 force constants in VASP, 4 runs (98 to 103 atoms): 615 to 992 s each on 16 vCPUs (AMD EPYC, Intel Xeon).", "r²SCAN+rVV10 elastic constants in VASP, 6 runs (98 to 103 atoms): 1,011 to 2,047 s each on 16 vCPUs (AMD EPYC, Intel Xeon).", "HSE06 levels in VASP, 4 runs (98 to 103 atoms): 316 to 839 s each on 16 vCPUs (AMD EPYC, Intel Xeon).", "r²SCAN optical spectrum in VASP, 4 runs (98 to 103 atoms): 1,196 to 1,811 s each on 16 vCPUs (AMD EPYC, Intel Xeon)."]}